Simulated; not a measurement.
{"formula": "Pr2Te4O11", "space_group": "C2/c", "property": "relaxed structure and ground state", "method": {"name": "RPBE", "program": "our DFT code", "in_general": "The crystal is relaxed with density functional theory in our DFT code, a plane-wave PAW code, using RPBE, a GGA functional, with spin. DFT starts from a learned potential's guess (PET-MAD or PET-OMat) where that lies near the starting structure, and from the starting structure too where the guess goes far. A few collinear magnetic orders are tried wherever a moment survives, and the relaxation keeps the starting symmetry unless such an order lowers it. All this is at 0 K, for perfectly ordered crystals, without zero-point energy, spin–orbit coupling, a Hubbard U or long-range dispersion forces.", "caveats": ["Holding 4f in the core can leave false steps in formation energy against La and Lu, which keep it in the valence. We haven't measured them in RPBE. A frozen 4f shell overstates the lanthanides' contraction. In our r²SCAN tests against measured cells, insulators' volumes were typically 2% too large with Pr or Nd and 1 to 2% too small with Dy to Tm, against 0.5% too large with Y, La or Lu.", "Pr's filled 4f level can really lie above the anions' bands, and narrow the gap greatly. Pr₂O₃'s measured optical gap is 3.9 eV (quoted by Boust et al., arXiv:2110.00400), while in our test HSE06 gave 5.3 with that shell frozen.", "Our PAW files hold the 4f electrons of Pr in the core, as those of a trivalent ion, so its 4f moments and levels are left out unless a method treats that shell by name."]}, "notes": ["Pr is calculated as trivalent, with its 4f electrons held in the core, so their moment and levels are left out. Its PAW file is pslibrary's, regenerated by Quantum ESPRESSO 7.5's atomic code with an added f projector that was set by agreement with VASP."], "values": {"volume_Å3_per_atom": 18.51, "density_g_per_cm3": 5.11, "formation_energy_eV_per_atom": -1.629, "band_gap_eV": 3.59, "least_direct_gap_eV": 3.63, "magnetic_order_without_4f_moments": "none"}, "structure": {"cell": {"a": 13.113, "b": 5.334, "c": 18.179, "beta": 98.11}, "sites": [["Pr", "8f", 0.1218, 0.2686, 0.0455], ["Te", "8f", 0.113, 0.1958, 0.6937], ["Te", "8f", 0.143, 0.2203, 0.3862], ["O", "4e", 0, 0.6853, 0.25], ["O", "8f", 0.029, 0.0574, 0.6092], ["O", "8f", 0.0708, 0.3862, 0.4565], ["O", "8f", 0.1394, 0.4787, 0.163], ["O", "8f", 0.2057, 0.0355, 0.9511], ["O", "8f", 0.257, 0.4435, 0.3835]], "relaxed_in": "RPBE", "starting_structure": "a measured one from the Crystallography Open Database", "before_relaxation": {"space_group": "C2/c", "cell": {"a": 12.688, "b": 5.236, "c": 16.292, "beta": 106.05}, "sites": [["Pr", "8f", 0.1189, 0.2442, 0.0376], ["Te", "8f", 0.1198, 0.2296, 0.703], ["Te", "8f", 0.1295, 0.2224, 0.3714], ["O", "4e", 0, 0.6458, 0.25], ["O", "8f", 0.0266, 0.0948, 0.6014], ["O", "8f", 0.0724, 0.3795, 0.4528], ["O", "8f", 0.1476, 0.4453, 0.1727], ["O", "8f", 0.2068, 0.0394, 0.9422], ["O", "8f", 0.2495, 0.4336, 0.3703]]}}, "measured": ["Measured at an unlisted temperature: a = 12.688 Å, b = 5.236 Å, c = 16.292 Å and β = 106.05° (Ijjaali et al., Journal of Alloys and Compounds 354, 115, 2003; COD 1531569). The relaxed volume is 21.0% larger. In the measured cell, the relaxed fractional coordinates put every atom within 0.26 Å of its measured place."], "notes_on_the_results": {"notes": ["Relaxed Pr₂Te₄O₁₁: space group C2/c, 34 atoms in the primitive cell, 18.51 Å³ per atom, 5.11 g/cm³", "Neighbours: Pr has 8 O (7 at 2.39 to 2.60 and 1 at 3.39 Å) [2 more O at 3.87 to 3.96 Å]. Te1 has 4 O (3 at 1.87 to 2.02 and 1 at 2.47 Å) [TeO₃ trigonal pyramid]. Te2 has 3 O (2 at 1.91 and 1 at 1.92 Å) [TeO₃ trigonal pyramid]. O1 has 2 Te at 2.02 Å (143° apart). O2 has 1 Te at 1.91 Å and 2 Pr at 2.50 and 3.39 Å. O3 and O5 have 1 Te at 1.91 Å and 2 Pr at 2.48 to 2.60 Å. O4 has 1 Te at 1.87 Å and 1 Pr at 2.39 Å. O6 has 2 Te at 1.92 and 2.47 Å and 1 Pr at 2.57 Å. The shortest Pr–Te distance is 3.67 Å and Pr–Pr 3.96 Å.", "Formation energy: −1.629 eV per atom, from double hcp Pr (space group P6_3/mmc), trigonal Te (space group P3_121) and O₂ molecules.", "Holding 4f in the core can leave false steps in formation energy against La and Lu, which keep it in the valence. We haven't measured them in RPBE. A frozen 4f shell overstates the lanthanides' contraction. In our r²SCAN tests against measured cells, insulators' volumes were typically 2% too large with Pr or Nd and 1 to 2% too small with Dy to Tm, against 0.5% too large with Y, La or Lu. Pr's filled 4f level can really lie above the anions' bands, and narrow the gap greatly. Pr₂O₃'s measured optical gap is 3.9 eV (quoted by Boust et al., arXiv:2110.00400), while in our test HSE06 gave 5.3 with that shell frozen.", "Magnetism: no moments survive from a start with parallel spins. Pr's 4f moment is left out, since its 4f electrons are held in the core.", "Band gap (RPBE): 3.59 eV, indirect, from Γ to a point near k = (1, 0.4, 0). The least direct gap is 3.63 eV, at Γ. Here k is in the reciprocal axes of the conventional cell."]}, "run_times": {"this_calculation": ["The learned potential PET-OMat, first guess at the structure, which DFT may not use (34 atoms): 18 s on 4 vCPUs (AMD EPYC).", "Our DFT code, RPBE single point, 2 runs (34 atoms): 19 s (25 k-points, spin-polarised) and 22 s (80 k-points) on 16 vCPUs.", "Our DFT code, RPBE relaxation, 2 runs (34 atoms): 9 s (15 k-points, 2 steps) and 3.0 min (25 k-points, 27 steps) on 16 vCPUs (AMD EPYC).", "Our DFT code, RPBE single point with band energies, 2 runs (34 atoms, 15 k-points): 12 s (bands at 28 k-points) and 13 s (bands at 35 k-points) on 16 vCPUs (AMD EPYC).", "Together these used 70 vCPU-minutes."]}}